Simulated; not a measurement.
{"formula": "LaFe2Al9", "space_group": "I4_1/amd", "property": "Bader charges", "method": {"name": "r²SCAN, with Bader's analysis of an all-electron density by linearised augmented plane waves (LAPW), on the structure that was relaxed by PAW", "program": "The DFT code, after a first analysis in the DFT code", "known_error": "LAPW is used since a transition metal here has several Al neighbours, and the boundary between them is sensitive to the density near Al. We give no figure for LAPW's own error, and these values are for one functional, one volume and one k-mesh, and for its default basis."}, "notes": ["A Bader charge is not an oxidation state: in a salt it's usually smaller, and in an alloy it also counts how the atoms share the space.", "Our own script averages the atoms' charges, and gives any maximum of the density on a bond between two like atoms of a non-metal or metalloid to those atoms.", "Electrons between the atoms, as in an electride, count as an atom's unless the density has a maximum there.", "The remaining notes are on the crystal's structure and ground state.", "r²SCAN puts the magnetic metals Cr, Fe and Co too low in energy beside many of their compounds, so one that has been made can seem unstable, most of all where that element is among its competing phases.", "A non-collinear magnetic order, of which none was calculated, may be lower.", "r²SCAN can give a metal moments that are too large, or that the real one lacks, and can choose the wrong order."], "caution": "The crystal's structure or ground state is in some doubt; see the notes after the results.", "values": {"mean_charges_e": {"La": 1.35, "Fe": -3.59, "Al": 0.65}, "mean_basin_volumes_Å3": {"La": 22.5, "Fe": 27.3, "Al": 13.0}}, "structure": {"origin_choice": 2, "cell": {"a": 10.631, "c": 6.886}, "sites": [["La", "4a", 0, 0.75, 0.125], ["Fe", "8d", 0, 0, 0.5], ["Al", "4b", 0, 0.25, 0.375], ["Al", "32i", 0.1234, 0.0509, 0.1957]], "relaxed_in": "r²SCAN", "starting_structure": "a calculated one from the Alexandria database"}, "ground_state": {"method": "r²SCAN", "program": "dft", "energy_above_hull_meV_per_atom": 28, "magnetic_order": "antiferromagnetic"}, "notes_on_the_results": {"notes": ["No other run in this record confirms LAPW's figures.", "The LAPW run was spin-polarised, and its cell of 48 atoms ended with an absolute magnetisation of 16.64 μB, for the first analysis's 16.33.", "The remaining notes are on the crystal's structure and ground state.", "In its magnetic order, a distortion shifts atoms by up to 0.01 Å, which is averaged out in the structure that is given."]}, "run_times": {"this_property": ["r²SCAN single point with Bader charges (48 atoms, 128 k-points, spin-polarised): 2.6 min on 16 vCPUs (AMD EPYC).", "r²SCAN all-electron LAPW single point with Bader charges (48 atoms, 128 k-points, spin-polarised): 9.9 min on 16 vCPUs (Intel Xeon).", "Together these used 3.3 vCPU-hours."]}}